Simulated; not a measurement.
{"formula": "Ag2GeS3", "space_group": "Cmc2_1", "property": "a calculation that gave no result", "of": "the paramagnet's gap, local moments and mass enhancement, from its d electrons' repulsion", "method": {"name": "DFT+DMFT, starting from the crystal as relaxed in r²SCAN", "program": "Quantum ESPRESSO 7.5", "settings": {"double_counting": "fixed", "bands": "pbesol", "kelvin": 600, "anion_u": true}, "in_general": "Dynamical mean-field theory solves open d shells' density–density repulsion by quantum Monte Carlo, without magnetic order, spin–orbit coupling or correlations between atoms. It starts from DFT, with a fixed U lowering anions' p levels. U is from linear response (±0.5 eV), and J 70% of the atom's. Gaps are mostly within 1 eV of measurement (Fe₂O₃'s is nearly doubled), γ within about threefold. Some Mott insulators stay metallic. This calculation starts from PBEsol's bands. In our tests its gaps on r²SCAN's and PBEsol's bands differed by up to about 0.8 eV, either way. On r²SCAN's its γ was lower in 9 of 10 metals, typically by 15%, and so further below measurement in 8. On r²SCAN's bands over a third of the high-spin oxides of Mn, Fe and Co didn't settle, and so got no values. On PBEsol's, the fluoride MnF₂'s gap is 2 to 4 eV too narrow. Quantum ESPRESSO gives the bands and U. TRIQS gives the orbitals and lattice sums, and w2dynamics the Monte Carlo, which TRIQS repeats. Our own scripts run the loop, fit the self-energy, and derive gaps, masses and γ."}, "notes": ["Its times may leave out other runs that it had begun."], "structure": {"cell": {"a": 11.814, "b": 7.04, "c": 6.451}, "sites": [["Ag", "8b", 0.1549, 0.1475, 0], ["Ge", "4a", 0, 0.3407, 0.4713], ["S", "4a", 0, 0.3592, 0.8348], ["S", "8b", 0.1565, 0.1956, 0.3889]], "relaxed_in": "r²SCAN", "starting_structure": "a calculated one from the Materials Project"}, "notes_on_the_results": {"notes": ["In PBEsol without spin, the d shell of Ag has under 0.25 states in the nearest 1.5 eV of the filled bands or of the empty ones. That is this method's cut-off, so it finds no open shell to correlate."]}, "run_times": {"this_calculation": ["Quantum ESPRESSO, PBEsol ground state with its orbital projections (12 atoms): 32 s on 16 vCPUs (Intel Xeon)."]}}